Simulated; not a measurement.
{"formula": "AgRhO2", "space_group": "R-3m", "property": "doping limits", "method": {"name": "r²SCAN supercells of the charged native defects, at one k-point, corrected for their size, and set against HSE06's band edges", "program": "VASP 6.6.1, with our DFT code for the band edges and the permittivity, and pydefect 0.10.1 for the correction", "known_error": "Where two crystals' limits differed by 0.75 eV or more, the one with the lower value had reached the higher measured carrier density in 26 of 26 p-type pairs, mostly against three oxides, and 36 of 47 n-type ones, and in wide gaps the limits can be too hopeful by 0.7 eV or more."}, "notes": ["The limits are from vacancies of Ag, Rh and O; interstitial Ag, Rh and O; the antisites O on Ag, O on Rh, Ag on O, Rh on O, Rh on Ag and Ag on Rh. Net charges are in brackets, with any spin. With its electrons paired, each is taken at its usual charges, or, if it has none, at growing charges of both signs, up to one that is too great for it, and beyond 4 only as far as its ions' full charges lead. Unpaired electrons are tried where one of those states has a level for them. A listed state needn't be the defect's stable one anywhere in the gap, and at a high charge may include carriers that the host traps beside it. The supercell has 72 atoms, and its images lie 9.9 Å apart. There, at one mean-value k-point, away from Γ, VASP relaxed 75 defect structures with PBEsol, and then, with r²SCAN, each defect's best at each charge that it held. A relaxation stops, often at its first step in the second functional, once it is predicted to gain under 4 meV more in the first or 8 meV in the second, and that gain is counted. One that runs out of steps may have up to 50 meV left. The size correction (after Kumagai and Oba) uses a static permittivity of 11.8 to 12.4 by axis.", "A limit is the Fermi level at which the first of these native defects costs nothing, and says nothing of whether a dopant dissolves or is shallow.", "The remaining notes are on the crystal's structure and ground state.", "r²SCAN puts Cu's and Ag's filled d levels too high, so such a compound's gap is typically 0.8 to 1.5 eV too narrow, and can close."], "structure": {"cell": {"a": 3.075, "c": 18.684}, "sites": [["Ag", "3a", 0, 0, 0], ["Rh", "3b", 0, 0, 0.5], ["O", "6c", 0, 0, 0.1126]], "relaxed_in": "r²SCAN", "starting_structure": "a calculated one from the Materials Project"}, "values": {"host_band_gap_eV": 2.11, "p_type_limit_above_valence_band_eV": -1.06, "n_type_limit_below_conduction_band_eV": 0.25, "growth_for_these_limits": "the best for each doping"}, "ground_state": {"method": "r²SCAN", "program": "our DFT code", "energy_above_hull_meV_per_atom": 0, "magnetic_order": "none"}, "notes_on_the_results": {"notes": ["Aligned by the mean electrostatic potential, HSE06's valence-band top lies 0.87 eV below r²SCAN's, and its conduction-band bottom 0.42 eV above r²SCAN's, whose gap is 0.82 eV with the supercell's settings. The chemical potentials are bounded by the crystal's competing phases, calculated in our DFT code with r²SCAN at 0 K, and by O₂ at 1000 K and 1 bar, with free energies from CODATA and the NIST-JANAF tables. Any lower form of its own formula is ignored.", "p-type limit: −1.06 eV, counted from the valence-band top into the gap, and so inside the band. Only with the Fermi level there would Rh on Ag (+, spin 3/2) cost nothing. This is in the growth that favours p-type doping most, with chemical potentials, counted from the elements at 0 K, of 0.00 eV for Ag, −0.67 eV for Rh and −1.10 eV for O, in equilibrium with elemental Ag and O₂ gas at 1000 K and 1 bar.", "In that growth, with the Fermi level at the valence-band top, the formation energies, in the order in which the donors would pin it, are 1.06 eV for Rh on Ag (+, spin 3/2), 3.25 eV for interstitial Rh (3+), 3.53 eV for interstitial Rh (2+, spin 1/2), 1.88 eV for interstitial Ag (+), 2.63 eV for Ag on O (+), 6.05 eV for O on Rh (2+, spin 3/2), 4.31 eV for interstitial Rh (+, spin 1), 4.37 eV for Rh on O (+, spin 1) and 5.84 eV for O on Rh (+, spin 2). Where a defect costs more at a greater charge, by these energies it never takes that charge with the Fermi level in the gap. Rh on Ag (+, spin 3/2) has 2 O at 1.98 Å, where Ag had 2 O at 2.10 Å.", "n-type limit: 0.25 eV, counted from the conduction-band bottom into the gap. With the Fermi level there, the Ag vacancy (−) costs nothing. By HSE06's edges that is too near the edge to tell whether n-type doping is hindered. This is in the growth that favours n-type doping most, with chemical potentials, counted from the elements at 0 K, of 0.00 eV for Ag, −0.32 eV for Rh and −1.28 eV for O, in equilibrium with elemental Ag and solid Rh₂O₃ from the Materials Project.", "In that growth, with the Fermi level at the conduction-band bottom, the formation energies, in the order in which the acceptors would pin it, are −0.25 eV for the Ag vacancy (−), 0.92 eV for the Rh vacancy (3−), 0.95 eV for the Rh vacancy (2−, spin 1/2), 1.18 eV for Ag on Rh (2−), 3.78 eV for O on Rh (4−, spin 1/2), 2.03 eV for interstitial O (2−), 3.52 eV for O on Rh (3−, spin 1), 1.38 eV for Ag on Rh (−, spin 1/2), 3.58 eV for O on Rh (2−, spin 3/2), 1.80 eV for O on Ag (−), 2.13 eV for interstitial O (−, spin 1/2), 3.96 eV for O on Rh (−, spin 2), 4.23 eV for Rh on O (−) and 4.62 eV for Ag on O (−). Where a defect costs more at a greater charge, by these energies it never takes that charge with the Fermi level in the gap. Around the Ag vacancy (−), its 2 nearest O (at first 2.10 Å away) move by under 0.05 Å on average.", "The O vacancy (2+), the O vacancy (+), O on Ag (+), O on Rh (3+), Ag on O (3+), Ag on O (2+), Rh on O (3+), Rh on O (2+) and Rh on Ag (2+) are left out, since each doesn't hold that charge here, and takes electrons from the valence band or from distant atoms. O on Ag (3−), O on Ag (2−), O on Rh (5−), Ag on O (3−), Ag on O (2−), Rh on O (3−) and Rh on O (2−) are left out, since each doesn't hold that charge here, and gives electrons to the conduction band or to distant atoms. Whether a defect holds a charge was tested only in PBEsol or r²SCAN, so a state that is left out might be held with the Fermi level between r²SCAN's band edge and HSE06's. Both limits lie beyond r²SCAN's own band edges, so such a state could pin the Fermi level sooner. A hole or an electron in a wide orbital that is made of a band's own states is taken to move with that band's edge from r²SCAN to HSE06. The formation energies above include that change, which is 2.60 eV for O on Rh (+, spin 2), 3.47 eV for O on Rh (2+, spin 3/2) and 0.84 eV for Ag on O (−). Far inside a band, a charge state that wasn't calculated can form first. So may one that the defect doesn't hold at the band's edge. Such a limit can therefore be too hopeful, by up to about 1 eV."]}, "run_times": {"this_property": ["Our DFT code, r²SCAN single point (4 atoms, 256 k-points): 4 s on 4 vCPUs (AMD EPYC).", "Our DFT code, HSE06 single point with band energies (4 atoms, 432 k-points, bands at 4 k-points): 52 s on 16 vCPUs (AMD EPYC).", "Our DFT code, r²SCAN single point with band energies (4 atoms, 432 k-points, bands at 4 k-points): 4 s on 4 vCPUs (AMD EPYC).", "Our DFT code, r²SCAN DFPT Γ-point phonons, permittivity and Born charges with their ground state (4 atoms, 400 k-points, further k-points of its own for the field's response): 33 s on 4 vCPUs (Intel Xeon).", "pydefect, finite-size charge corrections, 109 runs: 2 to 3 s each on 4 vCPUs, summing to 4.7 min.", "Its runs, timed or not, include those on the perfect crystal, and any on an element, but not those behind its hull of competing phases."]}}